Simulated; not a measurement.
{"formula": "Bi3Te", "space_group": "Pmm2", "property": "Bader charges", "method": {"name": "r²SCAN+rVV10, with Bader's analysis of the density", "program": "our DFT code", "known_error": "In our tests on over 100 crystals, our DFT code's and VASP's mean charges of an element differed by 0.01 e in the median, and by about 0.3 e at most, in perchlorates, where our DFT code's match a calculation with all the electrons."}, "notes": ["Sites are numbered by element in the order of the structure's list, and are given only where an element's atoms differ by 0.05 e or more.", "A Bader charge is not an oxidation state: in a salt it's usually smaller, and in an alloy it also counts how the atoms share the space.", "Our own script averages the atoms' charges, and gives any maximum of the density on a bond between two like atoms of a non-metal or metalloid to those atoms.", "Electrons between the atoms, as in an electride, count as an atom's unless the density has a maximum there.", "The values leave out spin–orbit coupling."], "caution": "The crystal's structure or ground state is in some doubt; see the notes after the results.", "values": {"mean_charges_e": {"Bi": 0.16, "Te": -0.47}, "charges_of_unlike_sites_e": {"Bi1": -0.03, "Bi2": 0.33, "Bi3": 0.18}, "mean_basin_volumes_Å3": {"Bi": 32.9, "Te": 36.2}}, "structure": {"cell": {"a": 4.472, "b": 6.456, "c": 4.671}, "sites": [["Bi", "1a", 0, 0, 0], ["Bi", "1b", 0, 0.5, 0.0265], ["Bi", "1c", 0.5, 0, 0.5391], ["Te", "1d", 0.5, 0.5, 0.5271]], "relaxed_in": "r²SCAN+rVV10", "starting_structure": "a calculated one from the Alexandria database"}, "ground_state": {"method": "r²SCAN+rVV10", "program": "our DFT code", "energy_above_hull_meV_per_atom": 93, "magnetic_order": "none"}, "notes_on_the_results": {"notes": ["The remaining notes are on the crystal's structure and ground state.", "Spin–orbit coupling takes the ground state's density of states at the Fermi level from 0.73 to 0.57 per eV per atom. So large a change may come from a sharp peak, and is then unreliable."]}, "run_times": {"this_property": ["Our DFT code, r²SCAN+rVV10 single point with Bader charges (4 atoms, 1,540 k-points): 14 s on 16 vCPUs (AMD EPYC)."]}}